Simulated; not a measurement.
{"material": "amorphous Zn₇₆Ga₂₄ oxide", "nominal_atomic_percent": {"Ga": 11.32, "O": 52.83, "Zn": 35.85}, "how_its_cells_were_made": "The learned potential PET-MAD-S 1.6 cooled 6 melts of about 102 atoms (starting temperature 2900 to 3300 K) at 63 to 73 K/ps, with its pressure corrected to DFT's, to 45% of their starting temperature, and then to 300 K in a few ps. VASP, in r²SCAN+rVV10 without spin, then relaxed each glass's atoms and volume at 0 K. Springs kept the hot anions from pairing. So fast a quench leaves more disorder than a real glass has, and the composition may really crystallise or unmix.", "cell": "Number 3 of 6. One cell's values scatter about the glass's.", "atoms_in_the_cell": {"Ga": 10, "O": 50, "Zn": 35}, "structure": {"method": "A learned potential's quench, last relaxed in r²SCAN+rVV10 by our DFT code.", "cubic_cell_side_angstrom": 10.676, "positions_angstrom": {"Ga": [[3.93, 2.52, 10.47], [8.76, 8.62, 1.66], [0.11, 5.86, 3.62], [4.19, 6.69, 0.46], [9.71, 0.61, 8.74], [5.67, 8.36, 2.52], [6.84, 1.26, 5.53], [7.53, 5.85, 6.91], [2.71, 4.06, 8.49], [2.12, 9.45, 7.21]], "O": [[3.67, 0.73, 10.25], [0.21, 6.67, 8.49], [10.59, 0.07, 4.06], [1.09, 7.45, 3.23], [0.97, 3.73, 7.93], [10.49, 4.41, 10.65], [2.86, 9.65, 4.44], [9.03, 8.22, 3.45], [8.15, 2.27, 4.72], [8.47, 1.72, 9.52], [5.82, 6.21, 7.56], [7.8, 3.02, 1.62], [7.57, 10.26, 5.47], [9.28, 5.06, 3.03], [10.06, 8.01, 0.56], [0.37, 5.73, 5.43], [7.26, 5.44, 5.13], [2.99, 1.65, 3.29], [4.36, 7.04, 2.25], [2.41, 3.58, 10.38], [8.84, 10.5, 1.86], [9.77, 1.55, 7.11], [6.6, 1.89, 7.31], [5.05, 1.68, 5.14], [3.3, 3.98, 6.6], [0.7, 1.06, 9.41], [8.5, 7.4, 6.53], [5.78, 4.16, 3.28], [1.59, 4.84, 2.79], [2.28, 6.73, 0.42], [0.67, 8.83, 6.28], [2.47, 0.59, 6.94], [9.19, 9.59, 8.56], [1.0, 2.57, 5.11], [6.0, 7.88, 4.27], [1.64, 9.02, 8.99], [1.57, 10.01, 1.41], [6.46, 9.4, 8.29], [4.91, 10.0, 2.45], [4.5, 3.23, 8.81], [4.73, 8.04, 10.06], [6.62, 0.17, 10.63], [7.03, 8.12, 1.27], [3.79, 6.39, 4.89], [8.41, 4.67, 7.99], [3.61, 8.34, 6.92], [5.23, 5.18, 0.19], [3.29, 5.82, 8.59], [4.96, 2.42, 1.29], [0.24, 2.32, 1.76]], "Zn": [[7.98, 1.3, 0.8], [4.2, 8.4, 5.04], [5.49, 5.79, 4.22], [9.49, 3.85, 1.53], [0.05, 0.43, 2.12], [7.89, 7.25, 4.58], [10.51, 7.15, 6.62], [8.74, 10.11, 3.98], [2.04, 10.48, 10.19], [6.47, 8.93, 10.26], [4.68, 2.58, 3.33], [9.96, 1.66, 5.11], [1.45, 2.85, 3.21], [1.48, 5.0, 0.81], [10.29, 8.3, 9.35], [8.33, 2.8, 7.8], [5.03, 8.13, 8.15], [2.79, 6.4, 3.26], [7.78, 3.94, 3.83], [0.93, 9.09, 4.41], [2.98, 0.91, 5.11], [4.72, 2.63, 6.87], [6.18, 4.0, 1.34], [6.66, 0.66, 8.79], [3.02, 10.41, 2.64], [10.18, 4.91, 8.81], [5.34, 5.07, 9.0], [1.06, 1.83, 7.32], [1.39, 4.24, 5.96], [2.03, 7.13, 9.14], [1.14, 8.1, 1.37], [0.62, 2.59, 10.51], [3.82, 5.99, 6.71], [5.04, 0.42, 0.94], [7.97, 9.21, 7.07]]}}, "density": {"method": "The volume that VASP's r²SCAN+rVV10 gave after the learned potential's quench.", "known_error": "It was 4% from the measured density (root mean square) in 45 oxide glasses and dense films.", "g_per_cm3": 5.17}, "thermal_conductivity": {"method": "Calculated by the harmonic theory of Allen and Feldman, in r²SCAN+rVV10 without spin, by our plane-wave PAW DFT code. That relaxed the cell's atoms again at its volume, to 0.003 eV/Å, and found its force constants by perturbation theory, at 500 eV and Γ. They were interpolated to 4×4×4 wavevectors, with the long-ranged forces of the Born charges. A mode's diffusivity sums its couplings to the others by the heat flux, and we gave that sum's delta function a Gaussian's standard deviation of 1 meV, which is four spacings of the lower half of the modes. The modes have Bose–Einstein statistics, and the structure is frozen at every temperature. Anharmonicity, the long free paths of sound waves, any electrons' heat and a film's interfaces are left out.", "known_error": "It usually reads low, and it failed its check on films. For about 55 bulk oxide glasses at room temperature, it gave a median 0.8 of the measured value, and 0.65 to 1.1 for eight in ten. About a quarter of those were measured as diffusivities, which we multiplied by our own heat capacities. For 19 oxide and nitride films the median was 0.8 too, but that range was 0.5 to 1.6, and it predicted the changes between one laboratory's films no better than assuming none. In–Zn and In–Ga–Zn oxides read 0.45 to 0.75, and no oxide of Hf or Zr could be checked. Other temperatures are nearly unchecked, and the cold values can be much lower still, as Si₃N₄'s was at 100 K.", "at_300_k_w_per_m_k": 0.703, "along_x_y_and_z_at_300_k_w_per_m_k": [0.656, 0.692, 0.762], "by_temperature_w_per_m_k": {"100 K": 0.433, "150 K": 0.545, "200 K": 0.619, "250 K": 0.669, "300 K": 0.703, "400 K": 0.745, "500 K": 0.768, "600 K": 0.781}}, "dielectric_response": {"method": "Perturbation theory in r²SCAN+rVV10 by our DFT code, on a shifted 2×2×2 mesh, with the ions' part from the harmonic modes at Γ. One soft mode can dominate that part in a cell.", "known_error": "These weren't themselves checked against measurements. In 356 oxide cells both constants were a median 2% above those of a method in VASP, whose static constant erred by about 25% against measured oxides. That one was 1.6 to 1.8 times too high for five of nine films with much La or Zr, and only 0.4 to 0.6 of the four highest measured constants, those of Nb₂O₅, SrTa₂O₆, LaLuO₃ and a bismuth borate.", "electronic_dielectric_constant": 3.81, "static_dielectric_constant": 11.0, "mean_born_charges_e": {"Ga": 2.71, "O": -1.98, "Zn": 2.06}}, "run_times": ["r²SCAN+rVV10 relaxation, perturbation theory with a field and Allen–Feldman sums in our DFT code (95 atoms): 596 s on 16 vCPUs (AMD EPYC)."]}